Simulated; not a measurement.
{"formula": "Mn22GeC6", "space_group": "P-1", "property": "electric field gradients and quadrupole couplings", "method": {"name": "r²SCAN", "program": "dft", "known_error": "In our tests on 74 crystals, none a known magnet or with a U, 83 quadrupole couplings lay typically 10% from the measured ones, but small ones can be far off, and in four salts with nearly degenerate d orbitals Fe's Mössbauer splittings were mostly 1.6 to 3 times too large."}, "notes": ["The gradients are for atoms at rest. Vzz is the tensor's principal value of largest size. A coupling is the size of eQVzz/h, for the isotope's tabulated quadrupole moment Q (Stone, IAEA, INDC(NDS)-0833, 2021). A site's number counts its element's sites in the structure's order.", "The gradients are those of the magnetic state, whose order, uneven filling of the orbitals or slight distortion can give a site a gradient or an asymmetry that the structure's symmetry forbids. Where it makes a site's atoms differ, the largest is given. An NQR line leaves out the hyperfine field of that order, which would split it.", "The remaining notes are on the crystal's structure and ground state.", "A non-collinear magnetic order, of which none was calculated, may be lower.", "r²SCAN can give a metal moments that are too large, or that the real one lacks, and can choose the wrong order.", "r²SCAN's large moments on Mn made several metals' volumes over 5% too large in our tests."], "caution": "Some of these results are doubtful; see the notes after them.", "structure": {"cell": {"a": 7.543, "b": 7.571, "c": 7.581, "alpha": 61.14, "beta": 60.37, "gamma": 60.94}, "sites": [["Mn", "2i", 0.0087, 0.9967, 0.3407], ["Mn", "2i", 0.0095, 0.6579, 0.3433], ["Mn", "2i", 0.0151, 0.3389, 0.9837], ["Mn", "2i", 0.15, 0.6202, 0.6188], ["Mn", "2i", 0.2483, 0.2496, 0.2457], ["Mn", "2i", 0.3334, 0.999, 0.6586], ["Mn", "2i", 0.3362, 0.6561, 0.9954], ["Mn", "2i", 0.3522, 0.9869, 0.9977], ["Mn", "2i", 0.3753, 0.3791, 0.3889], ["Mn", "2i", 0.387, 0.8482, 0.3835], ["Mn", "2i", 0.3876, 0.3873, 0.8444], ["Ge", "1a", 0, 0, 0], ["C", "2i", 0.2856, 0.2934, 0.7102], ["C", "2i", 0.287, 0.7111, 0.2924], ["C", "2i", 0.2932, 0.7148, 0.7111]], "relaxed_in": "r²SCAN", "starting_structure": "a calculated one from the Alexandria database"}, "values": {"sites": {"Mn1": {"Vzz_1e21_V_per_m2": 2.31, "asymmetry": 0.62, "Vzz_axis": "at 77° to its shortest bond (to C)", "isotope": "55Mn", "quadrupole_coupling_size_MHz": 18.4, "highest_NQR_line_MHz": 5.19}, "Mn2": {"Vzz_1e21_V_per_m2": 2.43, "asymmetry": 0.25, "Vzz_axis": "at 63° to its shortest bond (to C)", "isotope": "55Mn", "quadrupole_coupling_size_MHz": 19.4, "highest_NQR_line_MHz": 5.76}, "Mn3": {"Vzz_1e21_V_per_m2": 2.5, "asymmetry": 0.7, "Vzz_axis": "at 75° to its shortest bond (to C)", "isotope": "55Mn", "quadrupole_coupling_size_MHz": 20.0, "highest_NQR_line_MHz": 5.55}, "Mn4": {"Vzz_1e21_V_per_m2": 4.06, "asymmetry": 0.18, "Vzz_axis": "at 64° to its shortest bond (to C)", "isotope": "55Mn", "quadrupole_coupling_size_MHz": 32.4, "highest_NQR_line_MHz": 9.67}, "Mn5": {"Vzz_1e21_V_per_m2": 0.47, "asymmetry": 0.53, "Vzz_axis": "at 29° to its shortest bond (to Mn)", "isotope": "55Mn", "quadrupole_coupling_size_MHz": 3.73, "highest_NQR_line_MHz": 1.07}, "Mn6": {"Vzz_1e21_V_per_m2": -2.18, "asymmetry": 0.95, "Vzz_axis": "at 16° to its shortest bond (to C)", "isotope": "55Mn", "quadrupole_coupling_size_MHz": 17.4, "highest_NQR_line_MHz": 4.64}, "Mn7": {"Vzz_1e21_V_per_m2": 2.62, "asymmetry": 0.56, "Vzz_axis": "at 90° to its shortest bond (to C)", "isotope": "55Mn", "quadrupole_coupling_size_MHz": 20.9, "highest_NQR_line_MHz": 5.94}, "Mn8": {"Vzz_1e21_V_per_m2": 2.66, "asymmetry": 0.94, "Vzz_axis": "towards a neighbouring Mn", "isotope": "55Mn", "quadrupole_coupling_size_MHz": 21.3, "highest_NQR_line_MHz": 5.68}, "Mn9": {"Vzz_1e21_V_per_m2": 4.06, "asymmetry": 0.21, "Vzz_axis": "at 59° to its shortest bond (to C)", "isotope": "55Mn", "quadrupole_coupling_size_MHz": 32.4, "highest_NQR_line_MHz": 9.63}, "Mn10": {"Vzz_1e21_V_per_m2": 3.92, "asymmetry": 0.51, "Vzz_axis": "at 78° to its shortest bond (to C)", "isotope": "55Mn", "quadrupole_coupling_size_MHz": 31.3, "highest_NQR_line_MHz": 8.97}, "Mn11": {"Vzz_1e21_V_per_m2": 4.48, "asymmetry": 0.14, "Vzz_axis": "at 71° to its shortest bond (to C)", "isotope": "55Mn", "quadrupole_coupling_size_MHz": 35.8, "highest_NQR_line_MHz": 10.7}, "Ge": {"Vzz_1e21_V_per_m2": 1.38, "asymmetry": 0.66, "isotope": "73Ge", "quadrupole_coupling_size_MHz": 6.54, "highest_NQR_line_MHz": 1.05}, "C1": {"Vzz_1e21_V_per_m2": -0.6, "asymmetry": 0.85}, "C2": {"Vzz_1e21_V_per_m2": 0.53, "asymmetry": 0.97}, "C3": {"Vzz_1e21_V_per_m2": 0.53, "asymmetry": 0.37}}}, "ground_state": {"method": "r²SCAN", "program": "dft", "energy_above_hull_meV_per_atom": 92, "magnetic_order": "antiferromagnetic", "kind_of_order_is_decided_in_this_method": false}, "notes_on_the_results": {"notes": ["By Löwdin's projections, Mn11's d orbitals hold 5.89 electrons, and dxy + dx²−y² − (dxz + dyz)/2 − dz² is +0.05, with z along the axis of Vzz; Mn4's d orbitals hold 5.81 electrons, and dxy + dx²−y² − (dxz + dyz)/2 − dz² is +0.05, with z along the axis of Vzz; Mn9's d orbitals hold 5.75 electrons, and dxy + dx²−y² − (dxz + dyz)/2 − dz² is +0.04, with z along the axis of Vzz. These counts move charge from anions to cations, so they compare only between sites with like neighbours, and to about 0.03 electron. A positive imbalance makes Vzz more positive, but uneven p orbitals, which aren't counted, often outweigh it.", "At Ge, C1, C2 and C3, a coarser mesh of k-points may change the gradient by up to a quarter, or by 0.04 × 10²¹ V/m² where it is small.", "Where the asymmetry is near 1, Vzz's sign and axis say little.", "The remaining notes are on the crystal's structure and ground state.", "The crystal's relaxation began in space group Fm-3m with 29 atoms in the primitive cell, and didn't keep that symmetry.", "The magnetic order is undecided, since the lowest states are too close to rank with confidence."]}, "run_times": {"this_property": ["r²SCAN single point with electric field gradients, 2 runs (29 atoms, spin-polarised): 13 min (210 k-points) and 39 min (7×7×7 k-mesh) on 16 vCPUs (Intel Xeon).", "r²SCAN single point (29 atoms, 7×7×7 k-mesh, spin-polarised): 33 min on 16 vCPUs (Intel Xeon).", "Together these used 23 vCPU-hours."]}}